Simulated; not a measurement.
{"film": "amorphous LaAlO₃", "guest": "Os", "charge": "+2", "method": "Plane-wave PAW DFT in our DFT code, at Γ, in fixed periodic cells with one added atom of the guest. Many starts were proposed by a learned potential, and r²SCAN found every structure here, with a cutoff of 330 eV, coarse grids and a held total spin. Energies are single points at those structures, with a free spin and the program's search for lower electronic states, in r²SCAN, r²SCAN+rVV10 and PBEsol at 570 eV, and in HSE06 and DD-PBE0 at 510 eV. (The cutoffs are smooth, and the program's warnings quote their upper ends, 10% higher.) Another method may prefer another site, spin or path than r²SCAN's. DD-PBE0 is PBE0 with 1/ε∞ of exact exchange, here 0.29. A full shell with a wide gap was tested for a magnetic state only in r²SCAN. There is no spin–orbit coupling, and no thermal or zero-point term. A cell's highest filled and lowest empty Kohn–Sham levels are given where they lie at the guest, shifted for its images, which can put them outside the gap.", "cells": "The film is modelled by 6 periodic cells, with no surface, which were chosen from 8 for a low energy and a wide gap. First the learned potential PET-MAD-S 1.6 quenched them from the melt at a median rate of about 60 K/ps, with springs to keep hot anions from pairing. r²SCAN, in an earlier build of our DFT code, then aged each by keeping whichever of over 100 local disturbances lowered it, and r²SCAN+rVV10 relaxed it to zero stress. This record uses 2 of them.", "check_against_measurements": "This film and charge haven't been checked. In the method's main check, which it missed, singly charged ions' barriers in SiO₂ and As₂Se₃ were about a quarter too low. Six looser comparisons were from 56% too low to 31% too high, and four disputed or doubtful measurements were missed by factors of 2 to 9.", "known_errors": "Cells' barriers scatter by a median 21% of their mean. A missed chain leaves a barrier too high, and a missed site too low. Searched twice as hard from another seed, 11 barriers under 2.8 eV moved by a mean of 7% (37% at worst). Higher ones are usually too high: 11 moved by a mean of 12% (39% at worst), mostly downwards. The RPA, at r²SCAN's structures, differed from 113 full shells' barriers by a mean of 4%, and VASP's r²SCAN from 14 barriers by 1%. In cells four times as large, 9 barriers at charge +1 moved by a mean of 1.4%, and 3 other saddles weren't found again. Real films have rarer and deeper traps, and other defects, than a few small cells do.", "film_alone": {"atoms_in_a_cell": {"Al": 21, "La": 21, "O": 63}, "density_g_per_cm3": 4.99, "r²SCAN_permittivity_at_Γ_as_a_median_of_three_cells": {"static": 16.14, "optical": 3.48}, "gap_at_Γ_eV": {"r²SCAN": 4.15, "r²SCAN+rVV10": 4.06, "PBEsol": 3.61, "HSE06": 5.2, "DD-PBE0": 6.3}}, "definitions": "A cell's barrier is the highest top on the lowest chain of hops found that takes the guest from its lowest site to a site at least 10 Å away, and counts from the lowest site. The search, in r²SCAN, pulled the guest from the low sites in many directions, ran elastic bands between some of them, converged the saddles that mattered, and relaxed to both sides of each. The other methods were run only at the first site and r²SCAN's one or two highest tops, so they can miss their own highest. It's that atom's own barrier, with no field and no other defect. The charge is the whole cell's, and the barrier has no correction for its images. The film's strain energy is that of its atoms as they stand, with the guest taken away, over the untouched film. Its lasting change compares the last site with the first, each emptied and relaxed. Two of the film's atoms count as bonded up to 0.33 Å over their covalent radii's sum, unless both are Si, Ge, B or P and they share two or more N, O or C neighbours. A bond is listed as broken or made only if their distance also changes by over 0.5 Å, and a metal's contacts with metals, Si or Ge aren't listed.", "this_charge's_mean_energy_over_the_stablest_at_mid-gap_eV": {"r²SCAN": 0.0, "HSE06": 0.0}, "mean_barrier_eV": {"r²SCAN": 3.39, "r²SCAN+rVV10": 3.38, "PBEsol": 2.89, "HSE06": 3.48, "DD-PBE0": 3.57}, "methods_spread_percent_of_r²SCAN's": 20, "methods_agree_on_the_cells'_order": true, "rates": {"about": "log₁₀ of the rate a second of such a move, from each method's mean barrier, with an assumed prefactor of 10¹³ a second, no field, and the film and the charge unchanged. An error of 0.2 eV is 1.5 powers of ten at 400 °C.", "100 °C": {"r²SCAN": -32.8, "r²SCAN+rVV10": -32.7, "PBEsol": -26.0, "HSE06": -34.0, "DD-PBE0": -35.2, "r²SCAN's_slowest_and_fastest_cells": [-41.4, -24.2]}, "400 °C": {"r²SCAN": -12.4, "r²SCAN+rVV10": -12.3, "PBEsol": -8.6, "HSE06": -13.1, "DD-PBE0": -13.7, "r²SCAN's_slowest_and_fastest_cells": [-17.1, -7.6]}}, "by_cell": {"cell 1": {"search": "10 paths that a learned potential proposed, 685 pulls and 27 bands met 424 sites and 73 converged saddles, in 34,635 force calls, of which the last 9,999 gained little or nothing.", "barrier_eV": {"r²SCAN": 4.03, "r²SCAN+rVV10": 4.0, "PBEsol": 3.42, "HSE06": 4.13, "DD-PBE0": 4.24}, "r²SCAN": {"lowest_site": {"film's_bonds_changed": {"broken": {"Al–O": 2, "La–O": 14}, "made": {"Al–O": 1, "La–O": 13}}, "neighbours_Å": "O 1.97, O 1.98, O 2.03, O 2.15", "guest's_Bader_charge_e": 1.05, "cell's_moment_μB": 2.0, "guest's_Hirshfeld_moment_μB": 1.51, "highest_filled_level": {"over_the_film's_valence_edge_eV": 1.56, "share_on_the_guest": 0.69}, "lowest_empty_level": {"over_the_film's_valence_edge_eV": 2.82, "share_on_the_guest": 0.59}, "film's_strain_energy_eV": 4.11, "atoms_within_3.6_Å_of_the_guest_xyz": "O -0.05 -1.68 -1.02; O -0.38 1.65 1.03; O 0.42 -0.80 1.82; O -0.37 0.86 -1.93; O -3.00 -0.86 -0.15; Al 2.06 -1.38 2.03; La -1.86 2.61 -0.51; La -1.80 -1.39 2.38; Al 0.95 1.84 -2.59; Al -0.95 -3.17 -0.68; La -2.22 -0.72 -2.48; La 1.71 2.37 1.77; O 1.49 2.84 -1.26; O 2.67 -2.30 0.70"}, "highest_top": {"distance_from_the_lowest_site_Å": 6.0, "film's_bonds_changed_since_then": {"broken": {"Al–O": 1, "La–O": 6}, "made": {"Al–O": 1, "La–O": 14}}, "neighbours_Å": "O 1.92, O 2.00, O 2.03, O 2.44, La 2.81", "guest's_Bader_charge_e": 0.86, "cell's_moment_μB": 2.0, "guest's_Hirshfeld_moment_μB": 1.29, "highest_filled_level": {"over_the_film's_valence_edge_eV": 1.21, "share_on_the_guest": 0.46}, "lowest_empty_level": {"over_the_film's_valence_edge_eV": 2.45, "share_on_the_guest": 0.6}, "film's_strain_energy_eV": 6.04, "atoms_within_3.6_Å_of_the_guest_xyz": "O -0.95 -0.95 -1.37; O 1.29 1.39 0.66; O -0.62 -1.35 1.37; O -1.39 1.17 1.63; Al 0.49 -1.96 -1.69; Al 0.88 -2.29 1.29; O 0.00 1.37 -2.44; La -0.70 2.72 -0.12; La -2.93 -0.56 0.19; O 2.11 -1.18 1.88; O 1.18 -2.85 -0.35; La 3.11 -0.20 -0.23; La 0.58 0.74 3.05; O 1.79 -1.02 -2.48; O -2.62 1.84 -1.04; Al 1.24 0.49 -3.32"}, "hops": [{"top_eV": 3.83, "neighbours_at_the_top_Å": "O 1.95, O 1.96, O 1.98, O 2.63, La 2.74", "next_site_eV": 1.99, "neighbours_there_Å": "O 1.93, O 2.03, O 2.04, O 2.13, La 2.82, La 3.08", "guest_moves_Å": 4.8, "film's_largest_move_Å": 1.5, "lesser_sites_passed": 8}, {"top_eV": 4.03, "neighbours_at_the_top_Å": "O 1.92, O 2.00, O 2.03, O 2.44, La 2.81", "next_site_eV": 1.62, "neighbours_there_Å": "O 1.91, O 1.95, O 2.06, O 2.20, La 2.94", "guest_moves_Å": 3.2, "film's_largest_move_Å": 1.7, "lesser_sites_passed": 2}, {"top_eV": 3.96, "neighbours_at_the_top_Å": "O 1.79, O 1.86, La 3.14, La 3.26", "next_site_eV": 1.93, "neighbours_there_Å": "O 1.92, O 1.98, O 2.06, O 2.07, La 2.81", "guest_moves_Å": 2.0, "film's_largest_move_Å": 1.4, "lesser_sites_passed": 3}, {"top_eV": 3.17, "neighbours_at_the_top_Å": "O 1.86, O 1.88, O 2.06, La 2.78, La 3.00", "next_site_eV": 1.89, "neighbours_there_Å": "O 1.92, O 1.93, O 2.08, O 2.16, La 2.79", "guest_moves_Å": 1.1, "film's_largest_move_Å": 1.3}, {"top_eV": 3.98, "neighbours_at_the_top_Å": "O 1.83, O 1.92, O 2.07, La 2.82, La 2.87, La 2.97", "next_site_eV": 2.15, "neighbours_there_Å": "O 1.86, O 2.04, O 2.06, O 2.12, La 2.78", "guest_moves_Å": 1.4, "film's_largest_move_Å": 2.4, "lesser_sites_passed": 3}, {"top_eV": 3.66, "neighbours_at_the_top_Å": "O 1.95, O 2.02, O 2.10, O 2.15, O 2.67, La 2.80, La 2.83", "next_site_eV": 3.14, "neighbours_there_Å": "O 1.95, O 1.95, O 2.03, O 2.21, La 2.88", "guest_moves_Å": 3.2, "film's_largest_move_Å": 1.4, "lesser_sites_passed": 5}], "film's_bonds_changed_at_the_end": {"broken": {"Al–O": 1, "La–O": 8}, "made": {"Al–O": 2, "La–O": 11}}, "lasting_change_in_the_film_eV": -0.07}}, "cell 2": {"search": "9 paths that a learned potential proposed, 277 pulls and 17 bands met 207 sites and 60 converged saddles, in 17,253 force calls, of which the last 3,915 gained little or nothing.", "barrier_eV": {"r²SCAN": 2.76, "r²SCAN+rVV10": 2.75, "PBEsol": 2.36, "HSE06": 2.83, "DD-PBE0": 2.9}, "r²SCAN": {"lowest_site": {"film's_bonds_changed": {"broken": {"La–O": 4}, "made": {"La–O": 4}}, "neighbours_Å": "O 1.88, O 2.00, O 2.02, O 2.11, La 2.96", "guest's_Bader_charge_e": 0.99, "cell's_moment_μB": 2.0, "guest's_Hirshfeld_moment_μB": 1.44, "highest_filled_level": {"over_the_film's_valence_edge_eV": 1.41, "share_on_the_guest": 0.65}, "lowest_empty_level": {"over_the_film's_valence_edge_eV": 2.72, "share_on_the_guest": 0.58}, "film's_strain_energy_eV": 4.1, "atoms_within_3.6_Å_of_the_guest_xyz": "O -0.10 -0.56 -1.79; O -0.12 0.89 1.79; O 2.01 0.20 -0.14; O -2.10 -0.02 0.19; Al -1.78 0.29 1.91; La 0.72 2.85 0.37; Al 2.63 -1.26 0.66; O 1.52 -2.07 1.78; La -2.12 1.32 -1.90; La 2.23 0.68 -2.52; Al -0.13 -1.59 -3.18; O -0.97 3.27 -1.06"}, "highest_top": {"distance_from_the_lowest_site_Å": 8.3, "film's_bonds_changed_since_then": {"broken": {"La–O": 6}, "made": {"La–O": 5}}, "neighbours_Å": "O 1.84, O 2.02, O 2.03, O 2.60, La 2.73, La 3.27", "guest's_Bader_charge_e": 0.99, "cell's_moment_μB": 2.0, "guest's_Hirshfeld_moment_μB": 1.34, "highest_filled_level": {"over_the_film's_valence_edge_eV": 1.28, "share_on_the_guest": 0.5}, "lowest_empty_level": {"over_the_film's_valence_edge_eV": 2.25, "share_on_the_guest": 0.54}, "film's_strain_energy_eV": 5.91, "atoms_within_3.6_Å_of_the_guest_xyz": "O -0.55 0.50 -1.69; O 0.96 1.18 1.32; O 0.50 -1.48 1.30; O -1.62 -2.00 -0.40; La 2.52 -1.01 -0.32; Al -0.99 -2.46 1.15; O -2.08 1.92 0.72; La -3.20 -0.19 0.61; La -0.55 -0.03 3.25; O -2.06 -1.53 2.22; O 2.46 0.03 -2.44; Al 2.58 1.61 1.85"}, "hops": [{"top_eV": 1.85, "top_is": "the highest point of a pull or a band, as no saddle converged", "neighbours_at_the_top_Å": "O 1.98, O 1.99, O 2.05, O 2.25, O 2.60", "next_site_eV": 0.5, "neighbours_there_Å": "O 1.93, O 1.97, O 2.04, O 2.15", "guest_moves_Å": 2.3, "film's_largest_move_Å": 0.5, "lesser_sites_passed": 1}, {"top_eV": 2.63, "neighbours_at_the_top_Å": "O 1.82, O 1.95, O 2.12, La 3.00", "next_site_eV": 0.8, "neighbours_there_Å": "O 1.91, O 2.01, O 2.02, O 2.11, La 2.90, La 2.91", "guest_moves_Å": 4.7, "film's_largest_move_Å": 1.7, "lesser_sites_passed": 7}, {"top_eV": 2.57, "neighbours_at_the_top_Å": "O 2.00, O 2.09, O 2.19, O 2.22, O 2.34, La 2.84, La 2.91", "next_site_eV": 1.3, "neighbours_there_Å": "O 1.90, O 1.96, O 2.05, O 2.23, La 2.79", "guest_moves_Å": 2.3, "film's_largest_move_Å": 1.0, "lesser_sites_passed": 4}, {"top_eV": 2.08, "top_is": "the highest point of a pull or a band, as no saddle converged", "neighbours_at_the_top_Å": "O 1.84, O 1.98, O 2.10, O 2.59, La 3.02, La 3.04", "next_site_eV": 1.34, "neighbours_there_Å": "O 1.81, O 1.94, O 2.01, La 3.10, La 3.45", "guest_moves_Å": 0.5, "film's_largest_move_Å": 2.2}, {"top_eV": 2.76, "neighbours_at_the_top_Å": "O 1.84, O 2.02, O 2.03, O 2.60, La 2.73, La 3.27", "next_site_eV": 1.59, "neighbours_there_Å": "O 1.91, O 2.01, O 2.03, O 2.13, La 2.91, La 2.93", "guest_moves_Å": 2.2, "film's_largest_move_Å": 0.8, "lesser_sites_passed": 2}, {"top_eV": 2.33, "neighbours_at_the_top_Å": "O 1.89, O 1.94, O 2.05, La 2.83, La 2.94", "next_site_eV": 0.5, "neighbours_there_Å": "O 1.99, O 2.04, O 2.04, O 2.05", "guest_moves_Å": 3.3, "film's_largest_move_Å": 1.2, "lesser_sites_passed": 3}], "film's_bonds_changed_at_the_end": {"broken": {"Al–O": 1, "La–O": 4}, "made": {"Al–O": 1, "La–O": 2}}, "lasting_change_in_the_film_eV": 0.14}}}, "run_times": ["further relaxations at one charge, in r²SCAN at the searches' cutoff, in our DFT code, 2 runs (106 atoms): 184 to 199 s each on one H100.", "a stretch of the search for hops, in r²SCAN at the searches' cutoff, in our DFT code, 7 runs (106 atoms): 156 to 4,224 s each on one H100.", "searches for saddles and their ends with a learned potential, and not DFT, 4 runs (106 atoms): 656 to 729 s each on one shared H100.", "saddles from proposed paths, in r²SCAN at the searches' cutoff, in our DFT code, 2 runs (106 atoms): 555 to 887 s each on one H100.", "bands that could complete a lower chain, in r²SCAN at the searches' cutoff, in our DFT code, 2 runs (106 atoms): 63 to 119 s each on one H100.", "single points in r²SCAN, with the search for lower states, in our DFT code, 8 runs (105 to 106 atoms): 82 to 1,603 s each on 8 vCPUs (AMD EPYC 9755).", "single points in r²SCAN, then r²SCAN+rVV10, then PBEsol, with the search for lower states, in our DFT code, 6 runs (106 atoms): 376 to 974 s each on 8 vCPUs (AMD EPYC 9755).", "single points in HSE06, then DD-PBE0, with the search for lower states, in our DFT code, 6 runs (106 atoms): 40 to 56 s each on one H100.", "relaxations of the film with the guest taken out, in r²SCAN at the searches' cutoff, in our DFT code, 2 runs (105 atoms): 420 to 740 s each on 4 vCPUs (AMD EPYC 9755)."]}